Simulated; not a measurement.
{"formula": "ZnCoGe2O6", "space_group": "P-1", "property": "magnetic ground state among collinear orders", "method": {"name": "r²SCAN+U (U = 2.3 eV on Co)", "program": "dft", "known_error": "On oxides and halides with a U in our tests, it told rightly whether a magnet has a net moment or is an antiferromagnet in 158 of 184, missed measured ordered moments by 0.3 μB on average, and gave an order to 10 of 11 that really have none. Its competing phases and elements may have used one too. Put on one zero, their energies agreed within 0.13 meV per atom in nine of ten, but about one magnetic run in fifty ended in another state."}, "notes": ["The moments are spins alone, and a site's is that within a sphere whose radius is about 0.4 of its atom's shortest bond.", "A label such as O3 counts that element's sites, in the structure's order.", "In our tests on oxides, the gap in r²SCAN with a U missed measured ones by 0.5 eV on average, and was about as often too wide as too narrow.", "With a U, an order of the d orbitals can distort a crystal far more than it really does."], "caution": "Some of these results are doubtful; see the notes after them.", "values": {"magnetic_order": "antiferromagnetic", "kind_of_order_is_decided_in_this_method": true, "net_moment_μB_per_formula_unit": 0.0, "site_moments_μB": {"Co": [2.62, -2.62], "O3": [0.05, -0.05], "O4": [0.05, -0.05]}, "list_of_orders": [{"order": "the ground state's order (spins opposed in none of the Co–Co pairs at 3.09 Å, all at 5.75 Å and all at 5.77 Å)", "energy_meV_per_magnetic_atom": -1.9}, {"order": "spins opposed in none of the Co–Co pairs at 3.09 Å, none at 5.75 Å and all at 5.77 Å", "energy_meV_per_magnetic_atom": -1.0}, {"order": "spins opposed in none of the Co–Co pairs at 3.09 Å, all at 5.75 Å and none at 5.77 Å", "energy_meV_per_magnetic_atom": -1.0}, {"order": "spins opposed in half of the Co–Co pairs at 3.09 Å, all at 5.75 Å and all at 5.77 Å", "energy_meV_per_magnetic_atom": -0.5}, {"order": "parallel spins", "energy_meV_per_magnetic_atom": 0}, {"order": "spins opposed in all of the Co–Co pairs at 3.09 Å, all at 5.75 Å and all at 5.77 Å", "energy_meV_per_magnetic_atom": 2.6}]}, "structure": {"cell": {"a": 5.188, "b": 6.65, "c": 6.651, "alpha": 85.64, "beta": 81.08, "gamma": 80.69}, "sites": [["Zn", "2i", 0.2494, 0.264, 0.233], ["Co", "2i", 0.251, 0.9089, 0.5937], ["Ge", "2i", 0.2192, 0.7914, 0.1063], ["Ge", "2i", 0.2798, 0.3939, 0.707], ["O", "2i", 0.0829, 0.2928, 0.9261], ["O", "2i", 0.1114, 0.6276, 0.6393], ["O", "2i", 0.1356, 0.9724, 0.2916], ["O", "2i", 0.3643, 0.2063, 0.5279], ["O", "2i", 0.3862, 0.8597, 0.8732], ["O", "2i", 0.4184, 0.573, 0.2082]], "relaxed_in": "r²SCAN+U (U = 2.3 eV on Co)", "starting_structure": "a calculated one from the Materials Project"}, "ground_state": {"method": "r²SCAN+U", "program": "dft", "energy_above_hull_meV_per_atom": 38}, "notes_on_the_results": {"notes": ["By their coarse meshes of k-points, the list's energies can be several meV off.", "The crystal's structure is within 0.1 Å of space group C2/c.", "The crystal's relaxation began in space group C2/c with 20 atoms in the primitive cell, and didn't keep that symmetry.", "Spins are parallel out to 5.19 Å, and opposed in all of the Co–Co pairs at 5.75 Å and in all at 5.77 Å. The spins form alternating (011) layers, 4.8 Å apart.", "This is the lowest state found from 22 collinear starts. The list's distances and energies, per Co, are from rougher runs with fewer k-points, on the structure relaxed from parallel spins. With the full k-points, and relaxed only where that promised a gain, this state lies 1.9 meV per Co below parallel spins. Relaxing this order promised next to no gain, so its structure is the one to which the parallel start relaxed. The list leaves out further states, from +0.4 up.", "The electrons with a U may settle in several states, and this is the lowest that a search found in this cell. The orbitals with a U have less symmetry than the starting structure, and the atoms were free to follow. A run that starts from free atoms' orbitals, with high parallel spins, ends instead in another insulating state. That lies 3 meV per atom above the lowest state that a search of the orbitals finds, with both on a starting guess that a learned potential had relaxed and DFT hadn't."]}}